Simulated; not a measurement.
{"formula": "Sc7Sn3", "space_group": "Immm", "property": "Bader charges", "method": {"name": "r²SCAN, with Bader's analysis of the density", "program": "our DFT code", "known_error": "In our tests on over 100 crystals, our DFT code's and VASP's mean charges of an element differed by 0.01 e in the median, and by about 0.3 e at most, in perchlorates, where our DFT code's match a calculation with all the electrons."}, "notes": ["Sites are numbered by element in the order of the structure's list, and are given only where an element's atoms differ by 0.05 e or more.", "A Bader charge is not an oxidation state: in a salt it's usually smaller, and in an alloy it also counts how the atoms share the space.", "Our own script averages the atoms' charges, and gives any maximum of the density on a bond between two like atoms of a non-metal or metalloid to those atoms.", "Electrons between the atoms, as in an electride, count as an atom's unless the density has a maximum there.", "The values leave out spin–orbit coupling.", "The remaining notes are on the crystal's structure and ground state.", "r²SCAN can give a metal moments that are too large, or that the real one lacks, and can choose the wrong order."], "caution": "The crystal's structure or ground state is in some doubt; see the notes after the results.", "values": {"mean_charges_e": {"Sc": 1.02, "Sn": -2.34}, "charges_of_unlike_sites_e": {"Sc1": 1.01, "Sc2": 1.16, "Sc3": 0.95}, "mean_basin_volumes_Å3": {"Sc": 15.7, "Sn": 39.4}, "electrons_outside_the_atoms_per_formula_unit": 0.1}, "structure": {"cell": {"a": 4.865, "b": 6.238, "c": 15.075}, "sites": [["Sc", "2a", 0, 0, 0], ["Sc", "4j", 0.5, 0, 0.3021], ["Sc", "8l", 0, 0.2506, 0.3931], ["Sn", "2d", 0.5, 0, 0.5], ["Sn", "4i", 0, 0, 0.1978]], "relaxed_in": "r²SCAN", "starting_structure": "a calculated one from the Alexandria database"}, "ground_state": {"method": "r²SCAN", "program": "our DFT code", "energy_above_hull_meV_per_atom": 34, "magnetic_order": "ferromagnetic"}, "notes_on_the_results": {"notes": ["The density has maxima away from the nuclei, whose 0.10 electrons per formula unit belong to no atom.", "The remaining notes are on the crystal's structure and ground state.", "The crystal's relaxation moved far from the starting structure.", "The crystal's relaxation began in space group C2/m with 10 atoms in the primitive cell, and ended within 0.03 Å of the higher symmetry of space group Immm."]}, "run_times": {"this_property": ["Our DFT code, r²SCAN single point with Bader charges (10 atoms, 384 k-points, spin-polarised): 66 s on 16 vCPUs (Intel Xeon)."]}}